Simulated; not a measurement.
{"formula": "C32H24Br4N8O10Zn", "space_group": "P-1", "property": "relaxed structure and formation energy", "method": {"name": "r²SCAN+rVV10", "program": "dft", "known_error": "On molecular and organic crystals with hydrogen in our tests, none with a Hubbard U, it put 14 formation energies 0.1 eV per atom below their measured enthalpies, and made volumes 5% too small, on average. Its competing phases and elements may have used any of our builds. Put on one zero, their energies agreed within 0.13 meV per atom in nine of ten, but about one magnetic run in fifty ended in another state."}, "notes": ["The hull is built from a list of measured and predicted phases of these elements, in the same method. Most of those were relaxed by a learned potential and then loosely by DFT, which in a few left the potential's cell as it was.", "The formation energy leaves out zero-point energy, which matters with so much hydrogen.", "An organic compound can lie far above the hull and still keep, since its bonds change only over high barriers.", "The groups are judged by their atoms' distances, and leave out bonds to metals.", "A label such as C1 counts that element's sites, in the structure's order.", "The formation energy is relative to hcp Zn, graphite, O₂ molecules, N₂ molecules, H₂ molecules and solid Br₂.", "Our list of phases has no other structure of this formula, so none was compared.", "The gap in r²SCAN+rVV10 is typically 20 to 30% too narrow, by our tests."], "values": {"formation_energy_eV_per_atom": -0.24, "energy_above_hull_meV_per_atom": 301, "cohesive_energy_eV_per_atom": 5.02, "band_gap_eV": 2.47, "gap_is_direct": true, "least_direct_gap_eV": 2.47, "density_g_per_cm3": 2.13, "volume_Å3_per_atom": 10.54, "magnetic_order": "none", "covalent_groups_of_non_metals_per_formula_unit": {"C8Br4O4": 1, "C12H8N4O": 2, "H2O": 4}, "dimensions_of_bonding": 1, "is_polar": false, "nearest_neighbours_Å": {"O–H": 0.97, "C–H": 1.08, "C–O": 1.24, "C–N": 1.3, "C–C": 1.38, "C–Br": 1.89, "Zn–O": 2.09}, "neighbours": {"Zn": "4 O (2 at 2.09 and 2 at 2.14 Å) and 2 N at 2.13 Å [ZnO₄N₂ octahedron, angles 87 to 93°]", "C1, C2 and C15": "3 C at 1.39 to 1.52 Å", "C3": "2 O at 1.24 and 1.27 Å (128° apart) and 1 C at 1.52 Å", "C4, C5, C12 and C16": "1 H at 1.08 Å and 2 C at 1.38 to 1.40 Å (C–C–C 118 to 119°)", "C6 and C7": "2 C at 1.39 Å (120° apart) and 1 Br at 1.89 Å", "C8, C10, C11 and C13": "1 H at 1.08 to 1.09 Å, 1 N at 1.34 Å and 1 C at 1.38 to 1.39 Å (N–C–C 123 to 124°)", "C9 and C14": "1 N at 1.30 Å, 1 O at 1.36 Å and 1 C at 1.44 to 1.45 Å", "O1": "1 C at 1.27 Å and 1 Zn at 2.14 Å (C–O–Zn 122°)", "O2": "1 C at 1.24 Å", "O3": "2 H at 0.98 and 0.99 Å (110° apart) and 1 Zn at 2.09 Å", "O4": "2 C at 1.36 Å (103° apart)", "O5": "2 H at 0.97 and 0.98 Å (107° apart)", "N1": "2 C at 1.34 Å (119° apart) and 1 Zn at 2.13 Å", "N2 and N4": "1 C at 1.30 Å and 1 N at 1.37 Å (C–N–N 107°)", "N3": "2 C at 1.34 Å (117° apart)", "H1, H2, H3, H7, H8, H9, H10 and H12": "1 C at 1.08 to 1.09 Å", "H4 and H5": "1 O at 0.98 to 0.99 Å, facing 1 O at 1.68 to 1.74 Å (O–H···O 156 to 164°)", "H6": "1 O at 0.97 Å, facing 1 O at 2.48 Å (O–H···O 130°)", "H11": "1 O at 0.98 Å, facing 1 N at 1.88 Å (O–H···N 171°)", "Br1 and Br2": "1 C at 1.89 Å"}, "lowest_mixture_of_other_formulas": [{"formula": "C", "share_of_atoms": 0.335}, {"formula": "NH4Br", "space_group": "P-43m", "share_of_atoms": 0.304, "formation_energy_eV_per_atom": -0.6, "structure_is_from": "the Materials Project"}, {"formula": "C3H3O3N3", "space_group": "C2/c", "share_of_atoms": 0.152, "formation_energy_eV_per_atom": -0.711, "structure_is_from": "the Materials Project"}, {"formula": "NH4HCO3", "space_group": "Pccn", "share_of_atoms": 0.127, "formation_energy_eV_per_atom": -0.965, "structure_is_from": "the Materials Project"}, {"formula": "ZnCO3", "space_group": "R-3c", "share_of_atoms": 0.063, "formation_energy_eV_per_atom": -1.623, "structure_is_from": "the Materials Project"}, {"formula": "CO2", "space_group": "Pa-3", "share_of_atoms": 0.019, "formation_energy_eV_per_atom": -1.384, "structure_is_from": "the Materials Project"}], "energy_above_that_mixture_meV_per_atom": 301}, "structure": {"cell": {"a": 7.924, "b": 10.64, "c": 11.462, "alpha": 62.13, "beta": 77, "gamma": 83.96}, "sites": [["Zn", "1a", 0, 0, 0], ["C", "2i", 0.0091, 0.9624, 0.3971], ["C", "2i", 0.014, 0.5666, 0.6845], ["C", "2i", 0.0195, 0.9224, 0.285], ["C", "2i", 0.0986, 0.6738, 0.6869], ["C", "2i", 0.1063, 0.49, 0.6198], ["C", "2i", 0.1404, 0.0649, 0.5038], ["C", "2i", 0.1504, 0.0262, 0.4018], ["C", "2i", 0.1524, 0.2777, 0.9497], ["C", "2i", 0.1671, 0.4575, 0.2522], ["C", "2i", 0.2698, 0.7018, 0.6218], ["C", "2i", 0.2784, 0.527, 0.5581], ["C", "2i", 0.2797, 0.3755, 0.9147], ["C", "2i", 0.3281, 0.1664, 0.8369], ["C", "2i", 0.4223, 0.5399, 0.1906], ["C", "2i", 0.4396, 0.3648, 0.8385], ["C", "2i", 0.4637, 0.259, 0.7967], ["O", "2i", 0.0421, 0.9868, 0.815], ["O", "2i", 0.0888, 0.8064, 0.3012], ["O", "2i", 0.2146, 0.8675, 0.0493], ["O", "2i", 0.261, 0.5567, 0.253], ["O", "2i", 0.2809, 0.7112, 0.915], ["N", "2i", 0.1762, 0.1737, 0.9131], ["N", "2i", 0.2618, 0.3865, 0.1948], ["N", "2i", 0.36, 0.6312, 0.5574], ["N", "2i", 0.4267, 0.4384, 0.1564], ["H", "2i", 0.0308, 0.7336, 0.738], ["H", "2i", 0.0469, 0.4033, 0.6188], ["H", "2i", 0.0274, 0.2811, 0.0104], ["H", "2i", 0.1783, 0.8192, 0.1485], ["H", "2i", 0.2433, 0.7973, 0.0153], ["H", "2i", 0.2557, 0.7929, 0.8353], ["H", "2i", 0.2556, 0.4563, 0.9484], ["H", "2i", 0.3388, 0.7854, 0.6208], ["H", "2i", 0.3551, 0.4685, 0.5082], ["H", "2i", 0.3402, 0.0817, 0.8083], ["H", "2i", 0.3882, 0.6683, 0.8868], ["H", "2i", 0.4154, 0.7525, 0.2642], ["Br", "2i", 0.3226, 0.1608, 0.5111], ["Br", "2i", 0.3529, 0.0552, 0.2683]], "relaxed_in": "r²SCAN+rVV10", "before_relaxation": {"source": "a measured one from the Crystallography Open Database", "space_group": "P-1", "cell": {"a": 8.129, "b": 10.958, "c": 11.473, "alpha": 63.57, "beta": 76.53, "gamma": 86.01}, "sites": [["Zn", "1a", 0, 0, 0], ["C", "2i", 0.0105, 0.9637, 0.3959], ["C", "2i", 0.0127, 0.5628, 0.6789], ["C", "2i", 0.0242, 0.9238, 0.2824], ["C", "2i", 0.0987, 0.6726, 0.671], ["C", "2i", 0.1008, 0.4801, 0.6252], ["C", "2i", 0.1379, 0.0608, 0.5068], ["C", "2i", 0.1488, 0.0249, 0.4038], ["C", "2i", 0.1665, 0.2666, 0.9557], ["C", "2i", 0.1679, 0.4585, 0.2583], ["C", "2i", 0.2671, 0.6944, 0.6097], ["C", "2i", 0.2707, 0.5114, 0.5659], ["C", "2i", 0.2911, 0.3636, 0.92], ["C", "2i", 0.3358, 0.1625, 0.841], ["C", "2i", 0.4179, 0.5449, 0.1911], ["C", "2i", 0.4467, 0.3571, 0.8412], ["C", "2i", 0.4686, 0.2547, 0.8001], ["O", "2i", 0.0343, 0.9924, 0.8148], ["O", "2i", 0.0909, 0.8149, 0.2968], ["O", "2i", 0.1986, 0.8652, 0.0429], ["O", "2i", 0.259, 0.5615, 0.2526], ["O", "2i", 0.2874, 0.7098, 0.9072], ["N", "2i", 0.1865, 0.1661, 0.9183], ["N", "2i", 0.2591, 0.3867, 0.2066], ["N", "2i", 0.3551, 0.6165, 0.5571], ["N", "2i", 0.4243, 0.4431, 0.163], ["H", "2i", 0.0431, 0.7299, 0.7064], ["H", "2i", 0.0472, 0.4057, 0.6289], ["H", "2i", 0.0628, 0.2712, 0.0086], ["H", "2i", 0.1745, 0.8283, 0.1278], ["H", "2i", 0.2285, 0.8129, 0.0056], ["H", "2i", 0.252, 0.7751, 0.8444], ["H", "2i", 0.2717, 0.4321, 0.9479], ["H", "2i", 0.3238, 0.7682, 0.6044], ["H", "2i", 0.33, 0.4557, 0.5299], ["H", "2i", 0.351, 0.094, 0.8131], ["H", "2i", 0.3758, 0.6718, 0.885], ["H", "2i", 0.4295, 0.7517, 0.2537], ["Br", "2i", 0.3212, 0.15, 0.5172], ["Br", "2i", 0.3505, 0.0564, 0.2713]]}}, "measured": ["Measured at an unlisted temperature: a = 8.129 Å, b = 10.958 Å, c = 11.473 Å, α = 63.57°, β = 76.53° and γ = 86.01° (Li et al., CrystEngComm, 2010; COD 7212690). The relaxed volume is 6.4% smaller. In the measured cell, the relaxed fractional coordinates put every atom but H within 0.20 Å of its measured place, and every H within 0.38 Å. A measured place of H is often rough, above all where it was found with X-rays, which hardly see H and put it too near the atom that it is bonded to."], "notes_on_the_results": {"notes": ["DFT reaches this structure both by itself and after a learned potential has taken the relaxation's first steps. No distortion of lower symmetry was looked for, except any that an order of spins or orbitals brings, so the crystal may be unstable against one.", "Its volume ends 6% smaller than in the measured structure from which it began. The calculation leaves out thermal and zero-point expansion.", "The strongest bonds, judged by their lengths, form chains and separate H₂O groups, and the shortest contact between those is O–H at 1.74 Å. Between atoms other than H it is O–O at 2.69 Å.", "No moments survive from a start with parallel spins.", "The band gap is direct, at the zone-boundary point k = (0.5, 0, 0). The valence bands are as high at the zone-boundary point k = (0.5, 0.5, 0.5), to within 0.01 eV. Here k is in the reciprocal axes of the conventional cell."]}, "run_times": {"relaxation_and_ground_state": ["The learned potential PET-MAD, first guess at the structure, which DFT may not use (79 atoms): 62 s on 4 vCPUs (AMD EPYC).", "r²SCAN+rVV10 single point, 2 runs (79 atoms, 12 k-points, spin-polarised): 24 to 25 s each on 16 vCPUs (AMD EPYC).", "r²SCAN+rVV10 relaxation, 4 runs (79 atoms): from 15 s (12 k-points, 2 steps) to 63 s (12 k-points, 14 steps) on 16 vCPUs, summing to 2.5 min.", "r²SCAN+rVV10 single point with band energies, 2 runs (79 atoms, 12 k-points): 35 s (bands at 65 k-points) and 36 s (bands at 60 k-points) on 16 vCPUs (AMD EPYC).", "Together these used 76 vCPU-minutes."]}}